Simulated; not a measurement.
{"formula": "FePt3", "space_group": "Pm-3m", "property": "dilute substitutional solute", "of": {"solute": "Al"}, "method": {"name": "r²SCAN supercell, relaxed in a fixed cell and corrected for its strain", "program": "dft", "known_error": "In pure non-magnetic metals, plain r²SCAN missed 22 measured heats of solution by 0.13 eV on average and up to 0.5, 32 changes of volume by 0.6 Å³ and up to 3.8, with transition metals' the worst, and 18 bindings with a vacancy by 0.07 eV and up to 0.2, and all three heats at saturation were 0.3 to 0.7 eV too high; no compound was checked; no magnet was checked in this functional."}, "notes": ["One atom of Al took the place of one of Fe or Pt in an antiferromagnetic supercell of 64 atoms that repeats every 11.0 Å, and the atoms were relaxed in the fixed cell. Each of three unlike sites was calculated.", "The values leave out spin–orbit coupling.", "The remaining notes are on the crystal's structure and ground state.", "A non-collinear magnetic order, of which none was calculated, may be lower.", "r²SCAN can give a metal moments that are too large, or that the real one lacks, and can choose the wrong order."], "caution": "The crystal's structure or ground state is in some doubt; see the notes after the results.", "values": {"replaces": "Fe", "heat_of_solution_from_its_element_eV": -2.63, "chemical_potential_of_the_replaced_atom_for_that_heat_from_its_element_eV": -0.96, "replaces_at_saturation": "Pt", "heat_of_solution_at_saturation_eV": -0.01, "change_of_volume_Å3_per_solute_atom": 0.3}, "structure": {"cell": {"a": 3.884}, "sites": [["Fe", "1a", 0, 0, 0], ["Pt", "3c", 0, 0.5, 0.5]], "relaxed_in": "r²SCAN", "starting_structure": "a measured one from the Crystallography Open Database"}, "ground_state": {"method": "r²SCAN", "program": "dft", "energy_above_hull_meV_per_atom": 0, "magnetic_order": "antiferromagnetic"}, "notes_on_the_results": {"notes": ["Its heat of solution on Fe is −2.63 eV, counted from fcc Al (space group Fm-3m), so dissolving it gives off heat. That is for the growth of the host that favours the solute most, with a chemical potential, counted from the element at 0 K, of −0.96 eV for Fe, in equilibrium with solid FePt₅ from OQMD. The heat would be −2.22 eV on Pt and −2.14 eV on Pt, in the growth that favours each. So those differences needn't be site preferences. The Al prefers the site of Fe to that of Pt by 0.60 eV where the host is grown poorest in Fe, and the site of Pt to that of Fe by 0.17 eV where it is poorest in Pt. At saturation the heat on Pt is −0.01 eV, with chemical potentials, counted from the elements at 0 K, of −2.20 eV for Al and −0.26 eV for Pt, in equilibrium with solid Pt₂Al from the Materials Project and solid FePt from the Materials Project. With little or no cost even then, it may dissolve far beyond the dilute limit, or form a compound that isn't listed.", "With the Al on Fe, relaxing moves the nearest atoms: 12 Pt by under 0.01 Å. The Al stays on the site, and as nearest neighbours has 12 Pt at 2.75 Å. By the cell's stress and the host's bulk modulus, each atom of Al would swell the crystal by 0.3 Å³, or 2% of a mean atom's volume. The Al itself has next to no moment. The cell has a net moment of 5.17 μB.", "On Pt the Al would change the volume by −1.5 Å³, and has 8 Pt at 2.65 Å and 4 Fe at 2.84 Å. On Pt it would change the volume by −1.2 Å³, and has 8 Pt at 2.64 to 2.67 Å and 4 Fe at 2.83 Å.", "No site between the atoms was calculated. Each cell was relaxed again after the Al had been pushed 0.3 Å off its place, so that no symmetry could hold it. That gained no more than 0.02 eV. A lower form may still have been missed. Zero-point motion and the entropy of vibrations are left out.", "The remaining notes are on the crystal's structure and ground state.", "Learned potentials relaxed some other structures of this formula and put them higher, and DFT didn't calculate them, so one may still be lower.", "In its magnetic order, a distortion strains the crystal by up to 0.8%, which is averaged out in the structure that is given."]}, "run_times": {"this_property": ["Choice of a supercell: 3 s on 16 vCPUs (AMD EPYC).", "r²SCAN single point (8 atoms, 1,152 k-points, spin-polarised): 12 s on 16 vCPUs (AMD EPYC).", "r²SCAN single point, 5 runs (spin-polarised): from 12 s (8 atoms, 1,152 k-points) to 4.5 min (64 atoms, 144 k-points) on 16 vCPUs (AMD EPYC), summing to 9.8 min.", "r²SCAN relaxation in a fixed cell, 9 runs (64 atoms, 16 k-points, spin-polarised): from 36 s (3 steps) to 2.7 min (4 steps) on 16 vCPUs (AMD EPYC), summing to 14 min.", "Together these used 6.5 vCPU-hours.", "Its runs, timed or not, include those on the perfect crystal, but not any shared ones behind its elements' energies and its competing phases."]}}